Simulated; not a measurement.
{"formula": "YCuOSe", "space_group": "P4/nmm", "property": "point defect", "of": {"defect": "Mg on Y's site"}, "method": {"name": "HSE06 supercell at one k-point, with the atoms held where r²SCAN left them after a search in PBEsol, and corrected for its size", "program": "VASP 6.6.1, with our DFT code for the band gap and the permittivities, and pydefect 0.10.1 for the correction"}, "notes": ["Charges from +1 to −1 were calculated, in a supercell of 64 atoms whose images lie 11.0 Å apart. There, at one mean-value k-point, away from Γ, VASP relaxed seven defect structures with PBEsol, and then, with r²SCAN, the best at each charge that the defect held. A relaxation stops, often at its first step in the second functional, once it is predicted to gain under 4 meV more in the first or 8 meV in the second, and that gain is counted. One that runs out of steps may have up to 50 meV left. The size correction (after Kumagai and Oba) uses a static permittivity of 14 to 21 by axis.", "Only the nearest neighbours are listed, so longer bonds may be left out.", "The remaining notes are on the crystal's structure and ground state.", "r²SCAN puts Cu's and Ag's filled d levels too high, so such a compound's gap is typically 0.6 to 1.1 eV too narrow, and can close."], "caution": "Some of these results are doubtful; see the notes after them.", "values": {"host_band_gap_eV": 2.43, "stable_charges": [0, -1], "transition_levels": [{"charges": "0/-1", "above_valence_band_eV": 0.04, "below_conduction_band_eV": 2.39, "kind": "shallow acceptor"}]}, "structure": {"origin_choice": 2, "cell": {"a": 3.872, "c": 8.737}, "sites": [["Y", "2c", 0.25, 0.25, 0.3723], ["Cu", "2a", 0.75, 0.25, 0], ["O", "2b", 0.75, 0.25, 0.5], ["Se", "2c", 0.25, 0.25, 0.8185]], "relaxed_in": "r²SCAN", "starting_structure": "a calculated one from the Materials Cloud three-dimensional crystals database, as copied in the data set Massive Atomic Diversity"}, "ground_state": {"method": "r²SCAN", "program": "our DFT code", "energy_above_hull_meV_per_atom": 13, "magnetic_order": "none"}, "notes_on_the_results": {"notes": ["VASP then ran HSE06 on two of the defect's structures and on the perfect cell, with the atoms held. Those are the states that were stable in r²SCAN or might become so, and the hybrid hasn't tested any other charge. The valence-band top is the perfect cell's highest level, moved by r²SCAN's step from its k-point to the true top, and the gap of 2.4 eV is HSE06's by our DFT code.", "As the Fermi level rises through the gap, the defect's charge goes from 0 to −1. (0/−1) is shallow: no deeper state of its hole was found, and a hydrogen-like model with a calculated band mass of 1.1 free-electron masses binds it by roughly 0.043 eV. No positive state was found to be stable in the gap.", "Counting from the valence-band top, the study from r²SCAN's energies, in the same gap, has (0/−1) shallow, about 0.043 eV from the valence-band top by a hydrogen-like model.", "At a charge of −1, it has 4 O at 2.03 Å, where Y had 4 O at 2.23 Å and 4 Se at 3.20 Å (of which 4 Se are now 3.55 Å away), and lies 0.6 Å off the site.", "In HSE06 some of the charge is in a band at a charge of 0, so that state is left out.", "These further numbers aren't settled. A state at a charge of 0 isn't counted, since some of the charge is in a band. If it is counted, then by HSE06's own states, at 0 and −1, (0/−1) lies 0.21 eV above the valence-band top. The energy of so spread a hole depends on the cell. At its one k-point, the perfect crystal's highest filled level lies 0.08 eV below the valence-band top, and the hole gains up to 0.12 eV by exchange with itself.", "A shallow level's depth isn't the hybrid's own, since the model takes its mass and permittivity from the study in r²SCAN. HSE06 often makes so wide a gap too narrow, by a few tenths of an eV or, in the widest, by over 2 eV, so levels may lie further from one edge or both than is given, and one just inside the true gap may be missed."], "on_the_method": {"known_error": "Only two deep acceptors' levels were checked, which were 0.06 and 0.13 eV deeper than measured."}}, "run_times": {"this_property": ["Our DFT code, r²SCAN single point (8 atoms, 72 k-points): 7 s on 4 vCPUs (AMD EPYC).", "Our DFT code, HSE06 single point with band energies (8 atoms, 72 k-points, bands at 1 k-point): 24 s on 16 vCPUs (AMD EPYC).", "Our DFT code, r²SCAN single point with band energies (8 atoms, 128 k-points, bands at 4 k-points): 8 s on 4 vCPUs (AMD EPYC).", "Our DFT code, r²SCAN DFPT Γ-point phonons, permittivity and Born charges with their ground state (8 atoms, 100 k-points, further k-points of its own for the field's response): 24 s on 16 vCPUs (AMD EPYC).", "pydefect, finite-size charge corrections, 7 runs: 2 s each on 4 vCPUs (AMD EPYC), summing to 14 s.", "Its runs, timed or not, include those on the perfect crystal, and the semilocal search for the defect's structures."]}}